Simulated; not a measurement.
{"formula": "Ba2PdCmO6", "space_group": "Fm-3m", "property": "relaxed structure and formation energy", "method": {"name": "r²SCAN", "program": "dft", "known_error": "On compounds of Pa to Cm in our tests, with or without rVV10, it missed over 50 measured formation enthalpies by 0.07 to 0.08 eV per atom and 147 volumes by 2.2% on average."}, "notes": ["DFT took every step of the relaxation. No distortion of lower symmetry was looked for, except any that an order of spins or orbitals brings, so the crystal may be unstable against one.", "The values with spin–orbit coupling rest on a further run, with no atom moved and the spins started along c. All the others leave it out. With Pa to Cm we haven't tested the coupling's effect on the formation energy against measurement, and it can differ much between functionals and between programs.", "The hull is built from a list of measured and predicted phases of these elements, in the same method. Most of those were relaxed by a learned potential and then loosely by DFT, which in a few left the potential's cell as it was.", "In our tests the cohesive energies of 22 transition metals missed by 0.4 eV per atom on average, and a compound carries its elements' errors in proportion.", "In our tests the cohesive energies of Th to Cm missed by up to 1 eV per atom.", "The density takes Cm's mass number as 247.", "The states at the Fermi level are averaged over about 0.1 eV.", "Our list of phases has no other structure of this formula, so none was compared.", "Nearly all the compounds of Cm from which the hull is built are copies of like elements' compounds, so a missing competing phase is likelier than usual.", "Curium has no stable isotope, so this crystal is radioactive.", "Without a U, r²SCAN can turn an insulating oxide or halide with moments into a metal.", "r²SCAN can choose the wrong magnetic order in a metal."], "structure": {"cell": {"a": 8.382}, "sites": [["Ba", "8c", 0.25, 0.25, 0.25], ["Pd", "4a", 0, 0, 0], ["Cm", "4b", 0.5, 0.5, 0.5], ["O", "24e", 0.2403, 0, 0]], "relaxed_in": "r²SCAN", "before_relaxation": {"source": "a guess, made by putting other elements into another crystal's structure, with its cell estimated from like compounds, by learned potentials and a fit to DFT's volumes", "space_group": "Fm-3m", "cell": {"a": 8.362}, "sites": [["Ba", "8c", 0.25, 0.25, 0.25], ["Pd", "4a", 0, 0, 0], ["Cm", "4b", 0.5, 0.5, 0.5], ["O", "24e", 0.2384, 0, 0]]}}, "values": {"formation_energy_eV_per_atom": -2.351, "energy_above_hull_meV_per_atom": 9, "cohesive_energy_eV_per_atom": 5.25, "band_gap_eV": 0.0, "states_at_fermi_level_per_eV_per_atom": 0.27, "unenhanced_sommerfeld_coefficient_mJ_per_K2_per_mol_of_atoms": 0.64, "density_g_per_cm3": 8.17, "volume_Å3_per_atom": 14.73, "magnetic_order": "ferromagnetic", "kind_of_order_is_decided_in_this_method": true, "net_moment_μB_per_formula_unit": 6.0, "formation_energy_with_spin_orbit_eV_per_atom": -2.384, "band_gap_with_spin_orbit_eV": 0.0, "states_at_fermi_level_with_spin_orbit_per_eV_per_atom": 0.29, "dimensions_of_bonding": 3, "is_polar": false, "nearest_neighbours_Å": {"Pd–O": 2.01, "Cm–O": 2.18, "Ba–O": 2.96}, "neighbours": {"Ba": "12 O at 2.96 Å [BaO₁₂ cuboctahedron]", "Pd": "6 O at 2.01 Å [PdO₆ octahedron]", "Cm": "6 O at 2.18 Å [CmO₆ octahedron]", "O": "1 Pd at 2.01 Å, 1 Cm at 2.18 Å and 4 Ba at 2.96 Å"}, "shortest_distances_of_other_pairs_Å": {"Ba–Pd": 3.63, "Ba–Cm": 3.63}, "lowest_mixture_of_other_formulas": [{"formula": "BaPdO3", "space_group": "P6_3cm", "share_of_atoms": 0.5, "formation_energy_eV_per_atom": -1.664, "structure_is_by_analogy": true}, {"formula": "BaCmO3", "space_group": "Pnma", "share_of_atoms": 0.5, "formation_energy_eV_per_atom": -3.057, "structure_is_by_analogy": true}], "energy_above_that_mixture_meV_per_atom": 9}, "notes_on_the_results": {"notes": ["Through its 12 O, Ba shares faces with 6 Ba, 4 Pd and 4 Cm, and corners with 12 Ba. Through its 6 O, Pd shares faces with 8 Ba, and corners with 6 Cm. Through its 6 O, Cm shares faces with 8 Ba, and corners with 6 Pd.", "The formation energy is relative to bcc Ba, fcc Pd (ferromagnetic in r²SCAN, unlike the real metal; the moments lower that metal by about 10 meV per Pd atom), antiferromagnetic distorted double hcp Cm and O₂ molecules.", "The relaxed crystal is itself among the listed phases, one built by analogy with a form of Ba₂CePdO₆.", "It has no gap, as the valence and conduction bands overlap, by at least 0.58 eV.", "With spin–orbit coupling it has no gap, as the valence and conduction bands, of both spins together, overlap by at least 0.46 eV. Without it there is none, as they overlap by at least 0.58 eV. The two overlaps come from different k-points, so a change in them needn't all be the coupling's."]}, "run_times": {"relaxation_and_ground_state": ["r²SCAN single point, 11 runs (spin-polarised): from 15 s (10 atoms, 128 k-points, light settings) to 49 s (10 atoms, 9×9×9 k-mesh) on 4 vCPUs (Intel Xeon), summing to 4.5 min.", "r²SCAN single point, 2 runs (spin-polarised): 22 s (40 atoms, 64 k-points, light settings) and 48 s (20 atoms, 294 k-points) on 16 vCPUs.", "r²SCAN relaxation, 3 runs (spin-polarised): from 22 s (10 atoms, 7×7×7 k-mesh, 6 steps) to 2.8 min (20 atoms, 294 k-points, 5 steps) on 16 vCPUs (Intel Xeon), summing to 4.9 min.", "r²SCAN single point with band energies, 2 runs (10 atoms, 9×9×9 k-mesh, spin-polarised): 15 s (bands at 68 k-points) and 27 s (bands at 177 k-points) on 16 vCPUs (Intel Xeon).", "r²SCAN single point with band energies, 2 runs (10 atoms, 9×9×9 k-mesh, spin-polarised): 43 s (bands at 16 k-points) and 45 s (bands at 13 k-points) on 4 vCPUs (Intel Xeon).", "r²SCAN single point with density of states (10 atoms, 5×5×5 k-mesh, 10×10×10 k-mesh for the density of states, spin-polarised): 25 s on 4 vCPUs (Intel Xeon).", "r²SCAN+SOC single point with density of states (10 atoms, 5×5×5 k-mesh, 10×10×10 k-mesh for the density of states): 47 s on 16 vCPUs (AMD EPYC).", "r²SCAN+SOC single point with band energies (10 atoms, 5×5×5 k-mesh, bands at 16 k-points): 35 s on 16 vCPUs (Intel Xeon).", "Together these used 2.6 vCPU-hours."]}}